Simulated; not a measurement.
{"formula": "Pr3BiO7", "space_group": "Cmcm", "property": "refractive index and optical absorption", "method": {"name": "r²SCAN by independent particles, moved to HSE06's gap, without excitons, local fields, phonons or spin–orbit coupling", "program": "our DFT code", "known_error": "We have no test with 4f electrons held in the core, and in our tests on 54 other crystals with direct gaps over 1.2 eV, it missed the refractive index measured below the gap by 3% on average."}, "notes": ["If p, d or f levels of Bi form a band edge, spin–orbit coupling mixes them, which can brighten a weak or forbidden transition, though not one that parity forbids, and can shrink the spread between polarisations. The 4f electrons of Pr are held in the core, so every transition from or to them is missing, and the real crystal can absorb light below these onsets.", "The onsets share the error of HSE06's gap. In our tests on six semiconductors with 4f electrons in the core, HSE06's gap was narrower than the measured one, mostly an edge of absorption, by 0.35 eV on average and by up to 0.6.", "The remaining notes are on the crystal's structure and ground state.", "Pr is calculated as trivalent, with its 4f electrons held in the core, so their moment and levels are left out. Its PAW file is pslibrary's, regenerated with an added f projector that was set by agreement with VASP.", "Pr's filled 4f level can really lie above the anions' bands, and narrow the gap greatly.", "The gap in r²SCAN is typically 20 to 30% too narrow, by our tests.", "The ground state's values with spin–orbit coupling are our DFT code's without it, plus the changes that VASP finds in r²SCAN, since our DFT code can't add it with our PAW files that hold 4f electrons in the core."], "values": {"refractive_index_at_long_wavelengths": 2.08, "electronic_permittivity": 4.33, "refractive_index_at_589_nm": 2.16, "refractive_index_at_589_nm_by_polarisation": {"along a": 2.17, "along b": 2.16, "along c": 2.14}, "birefringence_at_long_wavelengths": 0.028, "birefringence_at_589_nm": 0.025, "abbe_number": 17, "onset_of_direct_absorption_at_1_per_μm_eV": 3.07, "onset_above_band_gap_eV": 0.47, "onset_of_direct_absorption_at_10_per_μm_eV": 3.64, "direct_absorption_at_589_nm_per_μm": 0, "efficiency_of_an_ideal_solar_cell_0.5_μm_thick_by_direct_absorption_percent": 4.1}, "structure": {"cell": {"a": 7.817, "b": 11.097, "c": 7.929}, "sites": [["Pr", "4a", 0, 0, 0], ["Pr", "8g", 0.234, 0.2661, 0.25], ["Bi", "4b", 0, 0.5, 0], ["O", "4c", 0, 0.1344, 0.25], ["O", "4c", 0, 0.4275, 0.25], ["O", "4c", 0, 0.8702, 0.25], ["O", "16h", 0.1995, 0.3762, 0.528]], "relaxed_in": "r²SCAN", "starting_structure": "a calculated one from the Alexandria database"}, "ground_state": {"method": "r²SCAN", "program": "our DFT code", "energy_above_hull_meV_per_atom": 0, "magnetic_order_without_4f_moments": "none"}, "notes_on_the_results": {"notes": ["Every transition is moved up by 0.92 eV, which makes the least direct gap 2.85 eV, as in HSE06. The band gap in HSE06 is 2.60 eV, and without phonons nothing is absorbed between the two.", "The transition across r²SCAN's least direct gap, at Γ, is weak: its Kane energy 2|p|²/m is 0.26 eV, as a mean over polarisations (0.79 along a, 0.00 along b and 0.00 along c). The first transition at that point whose mean Kane energy is 1 eV or more lies 0.73 eV higher.", "Some polarisation reaches 1 per μm at 2.87 eV, and at 3.47 eV all of them do, a spread of 0.60 eV. By axis, it is first reached at 2.87 eV along a, 3.47 eV along b and 3.07 eV along c.", "Up to 10 eV, the mean ε₂, smoothed by 0.1 eV, has peaks of 2.1 at 4.8 eV, 6.4 at 7.6 eV and 6.2 at 9.4 eV.", "Sunlight (AM1.5G) offers 5.0 mA/cm² above the band gap of 2.60 eV, of which a film 500 nm thick on a mirror, with no reflection at its front, absorbs 2.0 by direct transitions. With only the radiative loss of a perfect absorber with that gap, a film's efficiency would be 4.1%.", "The remaining notes are on the crystal's structure and ground state.", "An estimate puts this formula's other structure higher. It rests on a stored DFT result in VASP's r²SCAN+rVV10, shifted by a fit to the scale of our DFT code's r²SCAN. Only the shift depends on a structure that a learned potential relaxed."]}, "run_times": {"this_property": ["Our DFT code, HSE06 single point with band energies (22 atoms, 36 k-points, bands at 3 k-points): 4.8 min on 16 vCPUs (Intel Xeon).", "Our DFT code, r²SCAN single point with independent-particle optics, 2 runs (22 atoms, 48 k-points): 47 s (1 k-point for the optics, 63 empty bands) and 7.2 min (102 empty bands, k·p interpolation between the k-points) on 4 vCPUs (Intel Xeon).", "Together these used 1.8 vCPU-hours."]}}